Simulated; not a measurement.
{"formula": "Cu2CdGeSe3S", "space_group": "Cm", "property": "point defect", "of": {"defect": "Se on S's site"}, "method": {"name": "HSE06 supercell at one k-point, with the atoms held where r²SCAN left them after a search in PBEsol, and corrected for its size", "program": "VASP 6.6.1, with our DFT code for the band gap and the permittivities, and pydefect 0.10.1 for the correction"}, "notes": ["Charges from +2 to −2 were calculated, in a supercell of 48 atoms whose images lie 10.5 Å apart. There, at one mean-value k-point, away from Γ, VASP relaxed 15 defect structures with PBEsol, and then, with r²SCAN, the best at each charge that the defect held. A relaxation stops, often at its first step in the second functional, once it is predicted to gain under 4 meV more in the first or 8 meV in the second, and that gain is counted. One that runs out of steps may have up to 50 meV left. The size correction (after Kumagai and Oba) uses a static permittivity of 11.6 to 12.0 by axis, from our DFT code's perturbation theory with r²SCAN. That functional gives this crystal a direct gap of only 0.30 eV, so the permittivity is a rough one, from a coarse k-mesh that avoids the points of high symmetry.", "VASP then ran HSE06 on one of the defect's structures and on the perfect cell, with the atoms held. Those are the states that were stable in r²SCAN or might become so, and the hybrid hasn't tested any other charge. The valence-band top is the perfect cell's highest level, moved by r²SCAN's step from its k-point to the true top, and the gap of 1.0 eV is HSE06's by our DFT code.", "An electron that might trap itself beside it wasn't sought. Only the nearest neighbours are listed, so longer bonds may be left out.", "The remaining notes are on the crystal's structure and ground state.", "r²SCAN puts Cu's and Ag's filled d levels too high, so such a compound's gap is typically 0.6 to 1.1 eV too narrow, and can close."], "values": {"host_band_gap_eV": 1.02, "stable_charges": [0], "transition_levels": []}, "structure": {"cell": {"a": 8.054, "b": 8.074, "c": 6.76, "beta": 126.05}, "sites": [["Cu", "4b", 0, 0.2356, 0], ["Cd", "2a", 0.4869, 0, 0.4781], ["Ge", "2a", 0.9993, 0, 0.4831], ["Se", "2a", 0.6307, 0, 0.2102], ["Se", "4b", 0.1311, 0.2315, 0.757], ["S", "2a", 0.0929, 0, 0.2239]], "relaxed_in": "r²SCAN", "starting_structure": "a calculated one from the Open Quantum Materials Database"}, "ground_state": {"method": "r²SCAN", "program": "our DFT code", "energy_above_hull_meV_per_atom": 9, "magnetic_order": "none"}, "notes_on_the_results": {"notes": ["The defect is neutral at every Fermi level, with no level found in the gap. No positive state was found to be stable in the gap. No negative state was found to be stable in the gap.", "Counting from the valence-band top, the study from r²SCAN's energies, in the same gap, has no level in the gap.", "At a charge of 0, it has 2 Cu at 2.39 Å, 1 Ge at 2.39 Å and 1 Cd at 2.66 Å, where S had 2 Cu at 2.27 Å, 1 Ge at 2.28 Å and 1 Cd at 2.57 Å."], "on_the_method": {"known_error": "This sort of defect wasn't checked systematically, but donors' levels deeper than 0.1 eV were 0.3 eV from measured ones on average, and anion vacancies' 0.5 eV."}}, "run_times": {"this_property": ["Our DFT code, r²SCAN single point (8 atoms, 60 k-points): 16 s on 4 vCPUs (Intel Xeon Platinum 8175M).", "Our DFT code, HSE06 single point with band energies (8 atoms, 80 k-points, bands at 1 k-point): 80 s on 16 vCPUs (AMD EPYC).", "Our DFT code, r²SCAN single point with band energies (8 atoms, 5×5×5 k-mesh, bands at 4 k-points): 15 s on 4 vCPUs (AMD EPYC).", "Our DFT code, r²SCAN DFPT permittivity and Born charges with their ground state (8 atoms, 48 k-points): 2.5 min on 16 vCPUs (AMD EPYC).", "Our DFT code, r²SCAN DFPT Γ-point phonons with their ground state (8 atoms, 48 k-points): 15 min on 16 vCPUs (AMD EPYC).", "pydefect, finite-size charge corrections, 12 runs: 2 s each on 4 vCPUs, summing to 24 s.", "Its runs, timed or not, include those on the perfect crystal, and the semilocal search for the defect's structures."]}}